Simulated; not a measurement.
{"molecule": "PdF3", "what": "How palladium trifluoride ionises, takes up an electron and breaks into ions, in the gas", "formula": "F3Pd", "about": "Each species is calculated as one molecule in vacuum, in its lowest form found. Molecules are chosen to fill series, and some have never been made.", "series": ["The ions of MF3, in the gas", "The ions of PdFₙ, in the gas", "Ions by the loss of F from MF3, in the gas", "Ions by the loss of F from PdFₙ, in the gas"], "method": {"program": "PySCF 2.15.1, with density fitting. Our own code converges most of its orbitals, by direct minimisation, moves the atoms, and does some of its sums in a faster order.", "structures": "Relaxed in ωB97X-D3(BJ) and def2-TZVP (def2-SVP on C and H past 12 atoms), with core potentials beyond Kr, and with diffuse s and p functions for an anion. Differences of its forces gave the harmonic vibrations. Hirshfeld's charges and spins rest on spherical, spin-restricted Hartree–Fock atoms in their ground configurations, with fractional fillings.", "search": "A neutral's shapes, conformers and spins were searched with the learned potential OrbMol-v2, and then with DFT. Each ion was relaxed in its likely spins, first in def2-SVP, from the neutral's structure, from forms that the potential proposed and, with up to 8 atoms, from stretched and bent ones. It's the lowest form that any start reached, even if its bonds changed. Other isomers weren't searched for, and may lie lower.", "energies": "Differences of single points on those structures, with all electrons and scalar relativity (X2C), in x2c-TZVPPall with diffuse s, p and d functions (on H, x2c-TZVPall with a diffuse s). Each electronic state is the lowest found in ωB97X-D3(BJ), and the other methods start from it. Open shells are unrestricted, and so is a singlet where that was found to lower it. The main method is ωB97M-V, whose VV10 term is added after convergence, and B2GP-PLYP is a double hybrid. Each species has the spin that is lowest in ωB97M-V, unless all three other functionals put another lower. PBE0, and r²SCAN more so, tend to spread a hole or an extra electron too widely, which makes such ions too stable. An anion counts only if it holds its electron, in ωB97M-V and at its own structure, since the energy of one that doesn't depends on the basis.", "CCSD(T)": "On BHandHLYP's determinant of the same state, in x2c-QZVPPall with diffuse s to f functions (on H, x2c-TZVPPall with diffuse s and p). The empty orbitals are cut to the natural ones with fillings over about 10⁻⁴, and MP2 adds the rest. The valence is correlated, with the outer core of groups 1 to 12 and the filled d shell of groups 13 and 14. It isn't extrapolated to a complete basis.", "shared_terms": "Every method's value includes the same spin–orbit shift, from two-component X2C with Boettger's screening, in a split-valence basis, with 30% exact and 70% non-collinear Slater exchange, whose spin part is scaled where a transition metal's spin would otherwise change. In tests that scaling itself lowered a state by up to 0.14 eV (2% of an ionisation energy), and which states had it isn't recorded. The shift can also miss much of a degenerate level's lowering, which matters most in small radicals of heavy metals. Adiabatic values and thresholds are for 0 K, with the same unscaled zero-point energies. Vertical ones have none. An affinity is positive where the anion lies below the neutral.", "neutrals_whose_search_was_refined_in_PBE0-D3(BJ)_in_dft": ["PdF2"]}, "checks_against_measurements": ["On 24 measured vertical ionisation energies of transition metals' compounds (d⁰ and d¹⁰ halides and oxides, metallocenes and two carbonyls), ωB97M-V is off by a mean of 0.22 eV (2.3%), which passes the limit of 5% that was set beforehand, as do its trends. It had no case like this one, so this counts as unchecked.", "On 23 measured adiabatic ionisation energies of transition metals' compounds (small oxides, carbonyls, Cp compounds and three monofluorides), ωB97M-V is off by a mean of 0.22 eV (2.9%), which passes the limit of 5% that was set beforehand, as do its trends. It had no case like this one, so this counts as unchecked.", "On 36 measured adiabatic electron affinities of transition metals' compounds (mostly oxides and carbonyls, with only two halides), ωB97M-V is off by a mean of 0.20 eV (9.8%), which passes the limit of 12% that was set beforehand, as do its trends. It had no case like this one, so this counts as unchecked.", "On 14 measured vertical detachment energies (two thirds of them of metal halides' closed-shell anions), ωB97M-V is off by a mean of 0.13 eV (2.7%), but that is too few to judge. It gave no value for 1 more. Its mean signed error is -2.0%, and its largest is 0.22 eV. Its differences between related molecules are 17% off, and 5 of the 5 that are clearly not zero have the right sign. The other methods' mean errors are PBE0-D3(BJ) 11.1% on 14, r²SCAN-D4 15.0% on 14, B2GP-PLYP-D3(BJ) 5.4% on 14, CCSD(T) 1.2% on 14.", "On 16 measured thresholds of dissociative ionisation (of halomethanes, three hydrides and three carbonyls), ωB97M-V is off by a mean of 0.25 eV (2.1%), which passes the limit of 3% that was set beforehand, as do its trends. It had no case like this one, so this counts as unchecked.", "Vertical affinities and the other thresholds have no check of their own."], "check_of_the_search": "120 of these molecules, of up to 25 atoms, were drawn at random and calculated again from other starts, with twice the search. Of 63 main-group ones, 59 kept their ionisation energies and adiabatic affinity within 0.05 eV (about 0.5% of an ionisation energy), and in 1 a value changed by over 0.2 eV or only one search found the ion. Of 57 with a transition metal, 54 kept their ionisation energies and adiabatic affinity within 0.05 eV (about 0.5% of an ionisation energy), and in none a value changed by over 0.2 eV or only one search found the ion.", "check_in_a_second_code": "Psi4 1.11 repeated ωB97M-V's single points for 56 small molecules drawn at random, from its own first guess and with no search for the electronic state. Of 99 adiabatic ionisation energies and affinities, 88 agree within 0.02 eV (about 0.2% of an ionisation energy, or 1% of an affinity), and 9 differ by over 0.1 eV. In 8 of those Psi4's total energies are the higher, as they would be if it stopped in a higher state. The median difference is 0.3 meV. ", "doubts": ["Some of these results are doubtful; see the notes after them."], "ionisation": {"vertical_ionisation_energy": {"eV": {"ωB97M-V": 12.78, "PBE0-D3(BJ)": 12.43, "r²SCAN-D4": 11.85, "B2GP-PLYP-D3(BJ)": 13.63, "CCSD(T)": 12.75}, "agreement": "They agree on its sign, and span 1.78 eV (14% of ωB97M-V's).", "of_which_eV": {"spin–orbit": 0.01}}, "adiabatic_ionisation_energy": {"eV": {"ωB97M-V": 12.55, "PBE0-D3(BJ)": 12.52, "r²SCAN-D4": 12.29, "B2GP-PLYP-D3(BJ)": 12.35, "CCSD(T)": 12.33}, "agreement": "They agree on its sign, and span 0.26 eV (2% of ωB97M-V's).", "of_which_eV": {"zero-point": 0.01, "spin–orbit": 0.02}}, "the_ion's_relaxation_from_the_neutral's_structure_in_ωB97M-V_eV": -0.26, "the_orbital_that_is_emptied_in_ωB97M-V": {"percent_on": {"F 2p": 51, "Pd 4d": 47}, "rms_radius_Å": 1.5, "without_that_electron_it_is_a": "triplet"}}, "attachment": {"vertical_electron_affinity": {"eV": {"ωB97M-V": 4.35, "PBE0-D3(BJ)": 4.09, "r²SCAN-D4": 3.71, "B2GP-PLYP-D3(BJ)": 4.3, "CCSD(T)": 4.39}, "agreement": "They agree on its sign, and span 0.68 eV (16% of ωB97M-V's).", "of_which_eV": {"spin–orbit": -0.04}}, "adiabatic_electron_affinity": {"eV": {"ωB97M-V": 4.78, "PBE0-D3(BJ)": 4.47, "r²SCAN-D4": 4.14, "B2GP-PLYP-D3(BJ)": 4.69, "CCSD(T)": 4.77}, "agreement": "They agree on its sign, and span 0.64 eV (13% of ωB97M-V's).", "of_which_eV": {"zero-point": 0.02, "spin–orbit": -0.03}}, "anion's_vertical_detachment_energy": {"eV": {"ωB97M-V": 5.1, "PBE0-D3(BJ)": 4.8, "r²SCAN-D4": 4.36, "B2GP-PLYP-D3(BJ)": 5.29, "CCSD(T)": 5.08}, "agreement": "They agree on its sign, and span 0.93 eV (18% of ωB97M-V's).", "of_which_eV": {"spin–orbit": -0.07}}, "the_ion's_relaxation_from_the_neutral's_structure_in_ωB97M-V_eV": -0.4, "the_extra_electron's_orbital_in_the_relaxed_anion_in_ωB97M-V": {"percent_on": {"Pd 4d": 66, "F 2p": 32}, "rms_radius_Å": 1.3, "without_that_electron_it_is_a": "doublet"}}, "breaking": {"a_threshold_is": "The least energy that an electron has to bring, for two parts at rest in their lowest forms. An ion can appear later than that, since no barrier or rate of breaking is calculated, and attachment happens only at the molecule's resonances, which aren't calculated either. A negative threshold means that the step gives out energy. To break a bond into neutrals or an ion pair, an electron usually has to excite the molecule first, which can take several eV more than the energy given. Only the breaks that are listed were calculated, and another, such as one within a ligand or the loss of H2 or HX, may need less.", "breaks": [{"parts": [{"species": "PdF2", "name": "palladium difluoride", "spins": {"PdF2": "triplet", "PdF2⁺": "quartet", "PdF2⁻": "doublet"}, "in_ωB97M-V_eV": {"adiabatic ionisation energy": 11.64, "adiabatic electron affinity": 3.52}}, {"species": "F", "name": "fluorine atom", "spins": {"F": "doublet", "F⁺": "triplet", "F⁻": "singlet"}, "in_ωB97M-V_eV": {"adiabatic ionisation energy": 17.43, "adiabatic electron affinity": 3.34}}], "thresholds": [{"bond dissociation energy at 0 K": "PdF3 → PdF2 + F", "eV": {"ωB97M-V": 1.76, "PBE0-D3(BJ)": 1.85, "r²SCAN-D4": 2.38, "B2GP-PLYP-D3(BJ)": 1.85, "CCSD(T)": 1.88}, "agreement": "They agree on its sign, and span 0.62 eV (35% of ωB97M-V's).", "of_which_eV": {"zero-point": -0.06, "spin–orbit": -0.02}}, {"dissociative ionisation": "e⁻ + PdF3 → PdF2⁺ + F + 2 e⁻", "eV": {"ωB97M-V": 13.4, "PBE0-D3(BJ)": 13.26, "r²SCAN-D4": 13.44, "B2GP-PLYP-D3(BJ)": 13.27, "CCSD(T)": 13.45}, "agreement": "They agree on its sign, and span 0.19 eV (1% of ωB97M-V's).", "of_which_eV": {"zero-point": -0.05, "spin–orbit": 0.02}, "dissociation_energy_of_PdF3⁺_into_these_in_ωB97M-V_eV": 0.85}, {"dissociative ionisation": "e⁻ + PdF3 → PdF2 + F⁺ + 2 e⁻", "eV": {"ωB97M-V": 19.19, "PBE0-D3(BJ)": 19.28, "r²SCAN-D4": 19.91, "B2GP-PLYP-D3(BJ)": 19.22, "CCSD(T)": 19.21}, "agreement": "They agree on its sign, and span 0.72 eV (4% of ωB97M-V's).", "of_which_eV": {"zero-point": -0.06, "spin–orbit": -0.02}, "dissociation_energy_of_PdF3⁺_into_these_in_ωB97M-V_eV": 6.64}, {"dissociative attachment": "e⁻ + PdF3 → PdF2⁻ + F", "eV": {"ωB97M-V": -1.76, "PBE0-D3(BJ)": -1.45, "r²SCAN-D4": -0.72, "B2GP-PLYP-D3(BJ)": -1.72, "CCSD(T)": -1.63}, "agreement": "They agree on its sign, and span 1.04 eV (59% of ωB97M-V's).", "of_which_eV": {"zero-point": -0.08, "spin–orbit": -0.02}, "dissociation_energy_of_PdF3⁻_into_these_in_ωB97M-V_eV": 3.01}, {"dissociative attachment": "e⁻ + PdF3 → PdF2 + F⁻", "eV": {"ωB97M-V": -1.58, "PBE0-D3(BJ)": -1.37, "r²SCAN-D4": -0.9, "B2GP-PLYP-D3(BJ)": -1.5, "CCSD(T)": -1.46}, "agreement": "They agree on its sign, and span 0.68 eV (43% of ωB97M-V's).", "of_which_eV": {"zero-point": -0.06, "spin–orbit": -0.01}, "dissociation_energy_of_PdF3⁻_into_these_in_ωB97M-V_eV": 3.2}, {"ion pair": "e⁻ + PdF3 → PdF2⁺ + F⁻ + e⁻", "eV": {"ωB97M-V": 10.06, "PBE0-D3(BJ)": 10.04, "r²SCAN-D4": 10.15, "B2GP-PLYP-D3(BJ)": 9.92, "CCSD(T)": 10.1}, "agreement": "They agree on its sign, and span 0.23 eV (2% of ωB97M-V's).", "of_which_eV": {"zero-point": -0.05, "spin–orbit": 0.02}}]}], "notes": ["In ωB97M-V the lowest dissociative ionisation here is e⁻ + PdF3 → PdF2⁺ + F + 2 e⁻, at 13.40 eV. It's the lowest in the other methods too.", "In ωB97M-V the lowest dissociative attachment here is e⁻ + PdF3 → PdF2⁻ + F, at -1.76 eV. Another is lower in r²SCAN-D4."]}, "structures": [{"species": "PdF3", "spin": "doublet", "⟨S²⟩_in_ωB97M-V": 0.75, "spins_relaxed": ["doublet", "quartet"], "starts_relaxed": {"by the learned potential": 34, "by DFT": 10}, "in_ωB97X-D3(BJ)": {"parts": [{"part": "Pd", "count": 1, "Hirshfeld_charge_e": 0.96, "Hirshfeld_spin": 0.68}, {"part": "F", "count": 1, "distances_Å": {"Pd–F": 1.858}, "Hirshfeld_charge_e": -0.31, "Hirshfeld_spin": -0.01}, {"part": "F", "count": 2, "distances_Å": {"Pd–F": 1.831}, "Hirshfeld_charge_e": -0.32, "Hirshfeld_spin": 0.17}], "angles_degrees": {"F–Pd–F": [95, 166]}, "zero_point_energy_eV": 0.151, "harmonic_wavenumbers_cm⁻¹": "75 184 208 606 653 710", "atoms_Å": "Pd 0.000 0.000 0.000; F -0.241 1.402 -1.196; F -1.564 0.309 0.901; F 1.738 -0.313 -0.486"}}, {"species": "PdF3⁺", "spin": "singlet", "spins_relaxed": ["singlet", "triplet", "quintet"], "electronic_energies_of_other_low_spins_over_this_one_eV": {"triplet": {"ωB97M-V": 0.02, "PBE0-D3(BJ)": -0.28, "r²SCAN-D4": -0.51, "B2GP-PLYP-D3(BJ)": 0.34}}, "starts_relaxed": {"by the learned potential": 36, "by DFT": 19}, "in_ωB97X-D3(BJ)": {"parts": [{"part": "Pd", "count": 1, "Hirshfeld_charge_e": 1.33}, {"part": "F", "count": 3, "distances_Å": {"Pd–F": 1.784}, "Hirshfeld_charge_e": -0.11}], "angles_degrees": {"F–Pd–F": [102]}, "zero_point_energy_eV": 0.162, "harmonic_wavenumbers_cm⁻¹": "131 153 157 722 728 729", "atoms_Å": "Pd 0.000 0.000 0.000; F -0.251 1.285 -1.212; F -0.763 0.698 1.453; F 1.736 0.173 0.372"}}, {"species": "PdF3⁻", "spin": "singlet", "spins_relaxed": ["singlet", "triplet"], "electronic_energies_of_other_low_spins_over_this_one_eV": {"triplet": {"ωB97M-V": 0.3, "PBE0-D3(BJ)": 0.2, "r²SCAN-D4": 0.19, "B2GP-PLYP-D3(BJ)": 0.3}}, "starts_relaxed": {"by the learned potential": 36, "by DFT": 12}, "in_ωB97X-D3(BJ)": {"parts": [{"part": "Pd", "count": 1, "Hirshfeld_charge_e": 0.57}, {"part": "F", "count": 1, "distances_Å": {"Pd–F": 1.925}, "Hirshfeld_charge_e": -0.48}, {"part": "F", "count": 2, "distances_Å": {"Pd–F": 1.942}, "Hirshfeld_charge_e": -0.55}], "angles_degrees": {"F–Pd–F": [96, 169]}, "zero_point_energy_eV": 0.132, "harmonic_wavenumbers_cm⁻¹": "168 201 202 484 537 540", "atoms_Å": "Pd 0.000 0.000 0.000; F -0.567 0.750 -1.680; F -1.711 0.212 0.895; F 1.825 -0.362 -0.557"}}], "notes_on_the_results": {"doubts": ["The double hybrid lies 0.85 eV outside the other functionals' range for the vertical ionisation energy. Either side may be wrong, as where one determinant describes a species badly.", "The methods disagree on the spin of PdF3⁺: the triplet is lower in PBE0-D3(BJ) and r²SCAN-D4, by up to 0.51 eV. The relaxed PdF3⁺ is taken as the singlet in every method.", "The singlet of PdF2 lies too close to its triplet to be sure of its spin.", "The doublet of PdF2⁺ lies too close to its quartet to be sure of its spin.", "In the reference determinant of CCSD(T), PdF3⁺ at the neutral's structure is a mixture of spins (⟨S²⟩ is 2.34, against 2.00 for a pure triplet), which makes CCSD(T) and B2GP-PLYP-D3(BJ) less sure.", "In B2GP-PLYP-D3(BJ), PdF3⁺ at the neutral's structure slid away from the electronic state that it started in.", "In the reference determinant of B2GP-PLYP-D3(BJ), PdF3 at the anion's structure is a mixture of spins (⟨S²⟩ is 1.02, against 0.75 for a pure doublet), which makes B2GP-PLYP-D3(BJ) less sure.", "In r²SCAN-D4 the adiabatic ionisation energy is above the vertical one, by up to 0.41 eV in electronic energy, which a method's own lowest structures and states couldn't give. These are single points on ωB97X-D3(BJ)'s, so at least one of the two values is poor there."]}, "run_times": ["search over shapes, conformers and spins, with the learned potential OrbMol-v2 (4 atoms): 23 s on 4 vCPUs (AMD EPYC).", "ωB97X-D3(BJ) relaxations of a neutral species, with its vibrations, and its single points in four functionals and with spin–orbit coupling, and its ions at that structure, its Hartree–Fock orbitals and its dipole in small fields, in PySCF, 3 runs (1 to 4 atoms): 14 to 730 s each on 4 vCPUs (AMD EPYC).", "CCSD(T) in a quadruple-zeta basis, in PySCF, 6 runs (4 atoms): 125 to 860 s each on 16 vCPUs (AMD EPYC, Intel Xeon).", "search over the ions' shapes, conformers and spins, with the learned potential OrbMol-v2, 2 runs (3 to 4 atoms): 17 to 37 s each on 4 vCPUs (AMD EPYC).", "ωB97X-D3(BJ) relaxations of a cation, with its vibrations, and its single points in four functionals and with spin–orbit coupling, in PySCF, 3 runs (1 to 4 atoms): 10 to 990 s each on 4 vCPUs (AMD EPYC).", "ωB97X-D3(BJ) relaxations of an anion, with its vibrations, and its single points in four functionals and with spin–orbit coupling, in PySCF, 3 runs (1 to 4 atoms): 13 to 652 s each on 4 vCPUs (AMD EPYC).", "CCSD(T) in a quadruple-zeta basis, in PySCF, 6 runs (3 atoms): 178 to 306 s each on 8 vCPUs (AMD EPYC).", "CCSD(T) in a quadruple-zeta basis, in PySCF, 3 runs (1 atoms): 7 to 8 s each on 4 vCPUs (AMD EPYC)."]}